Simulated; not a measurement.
{"formula": "Sr2NiRuO6", "space_group": "I4/m", "property": "magnetocrystalline anisotropy and orbital moments", "method": {"name": "r²SCAN with spin–orbit coupling, by second variation with a local stand-in for r²SCAN's exchange–correlation kernel in the spins' response", "program": "dft", "known_error": "On 20 ferromagnetic metals in our tests, given their measured structures and orders, it had the measured easy direction for 15 and the anisotropy constant within a factor of two for 10, but another order can reverse its sign."}, "notes": ["These values belong to the calculated collinear order, which may well not be the real one, and another order would have others.", "The finest k-mesh has 2,744 points, with 76 empty bands and a smearing of 0.1 eV.", "An element's sites are numbered as they come in the structure.", "The remaining notes are on the crystal's structure and ground state.", "r²SCAN+U can choose the wrong magnetic order, or give one to a crystal that really has none."], "caution": "The crystal's structure or ground state is in some doubt; see the notes after the results.", "values": {"anisotropy_constant_MJ_per_m3": null}, "structure": {"cell": {"a": 5.502, "c": 7.936}, "sites": [["Sr", "4d", 0, 0.5, 0.25], ["Ni", "2a", 0, 0, 0], ["Ru", "2b", 0, 0, 0.5], ["O", "4e", 0, 0, 0.2575], ["O", "8h", 0.2231, 0.2917, 0]], "relaxed_in": "r²SCAN+U (U = 2.4 eV on Ni)", "starting_structure": "a calculated one from the Alexandria database"}, "ground_state": {"method": "r²SCAN+U", "program": "dft", "energy_above_hull_meV_per_atom": 8, "magnetic_order": "ferromagnetic"}, "notes_on_the_results": {"notes": ["None of the figures below is given as a value, since it is an oxide or a halide that comes out as a metal, which is often false and then spoils the anisotropy.", "Spin–orbit coupling is added to the collinear state by second variation. In r²SCAN the spin moments within atomic spheres are Ni 1.67, Ru 1.10, O1 0.13, O2 0.11 μB. This calculation leaves out the U, so its moments and gap differ from the ground state's. The net spin moment gives μ₀M = 0.39 T. The magnetic atoms are taken to be those of Ni and Ru.", "The spins come out lying in the plane at right angles to c. Along c they cost 0.50 meV per magnetic atom more, so K = −1.33 MJ/m³, to within about 0.19 from the k-points and their smearing.", "Orbital moments within atomic spheres, in second variation, with the spins along c and then along a, and positive where parallel to the atom's spin: Ni 0.081 and 0.080; Ru −0.055 and −0.082; O1 −0.013 and 0.003; O2 0.001 and −0.007 μB.", "The remaining notes are on the crystal's structure and ground state.", "The Ru ions lie on a symmetry axis and, by a rough count from the net moment, may have their d level partly filled. Uniform strains that split it led to no clearly lower state, but no run started from a Jahn–Teller distortion that alternates from ion to ion. So r²SCAN+U could have missed a gap that needs such a distortion, or an order of the orbitals or charges.", "The crystal comes out as a metal with its U, which suits insulators: a U favours moments, and an order of charges or orbitals that would open a gap can be missed.", "The ground state leaves out spin–orbit coupling, which is strong on Ru, and can change or remove the moments, and with them the order and any gap."]}, "run_times": {"this_property": ["r²SCAN single point with force-theorem magnetic anisotropy, 2 runs (10 atoms, 7×7×7 k-mesh, spin-polarised): 23 s and 48 s (14×14×14 k-mesh for the non-self-consistent bands) on 16 vCPUs (AMD EPYC).", "pymatgen, Ewald sums of magnetic dipoles: 1 s on 4 vCPUs (AMD EPYC).", "Together these used 19 vCPU-minutes."]}}